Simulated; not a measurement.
{"material": "amorphous Ge₂₀P₁₀Se₇₀", "nominal_atomic_percent": {"Ge": 20.0, "P": 10.0, "Se": 70.0}, "how_its_cells_were_made": "A learned potential (a NEP) cooled 6 melts of about 100 atoms (starting temperature 1200 K) at 0.7 K/ps, under 0.3 GPa, and another, PET-MAD, annealed them. VASP, in r²SCAN+rVV10 without spin, then relaxed each glass's atoms and volume at 0 K. The melts were cooled under a load, which was chosen to bring six trial glasses near their measured densities. So fast a quench leaves more disorder than a real glass has, and the composition may really crystallise or unmix.", "cell": "Number 6 of 6. One cell's values scatter about the glass's.", "atoms_in_the_cell": {"Ge": 20, "P": 10, "Se": 70}, "structure": {"method": "A learned potential's quench, last relaxed in r²SCAN+rVV10 by our DFT code.", "cubic_cell_side_angstrom": 14.456, "positions_angstrom": {"Ge": [[11.68, 2.48, 10.77], [12.28, 4.81, 4.62], [0.68, 13.93, 4.6], [9.95, 10.21, 3.27], [12.15, 14.23, 9.35], [2.61, 8.32, 5.1], [10.14, 3.67, 13.81], [5.6, 3.68, 5.48], [12.66, 5.9, 12.31], [5.97, 7.15, 13.6], [4.36, 4.85, 11.7], [8.58, 8.02, 8.7], [8.69, 13.4, 8.39], [0.21, 8.81, 12.82], [0.74, 11.0, 10.12], [7.5, 9.33, 1.86], [5.49, 5.86, 8.5], [9.1, 3.64, 3.75], [2.89, 11.32, 4.56], [1.69, 13.81, 11.16]], "P": [[4.49, 1.25, 3.17], [14.18, 7.18, 6.32], [6.58, 4.14, 11.58], [7.91, 12.65, 11.64], [6.12, 9.57, 10.73], [6.35, 0.23, 6.05], [12.02, 12.42, 3.57], [13.62, 2.71, 2.28], [11.29, 7.29, 7.3], [2.77, 0.77, 0.01]], "Se": [[1.13, 9.82, 4.04], [2.81, 3.06, 11.38], [12.92, 13.32, 5.42], [10.79, 12.4, 8.6], [1.43, 2.51, 2.68], [0.92, 1.24, 10.07], [1.63, 6.93, 1.91], [6.31, 11.4, 1.62], [13.35, 4.96, 2.51], [13.45, 4.07, 11.01], [6.63, 7.65, 7.44], [11.49, 1.89, 8.47], [13.23, 7.79, 8.34], [5.52, 12.88, 7.15], [14.41, 12.3, 11.95], [4.47, 9.8, 5.48], [3.39, 12.59, 2.64], [1.22, 8.76, 10.69], [7.49, 11.63, 7.32], [7.85, 0.05, 10.29], [7.88, 4.09, 5.8], [10.04, 9.22, 7.27], [4.14, 5.68, 13.87], [3.54, 14.02, 12.72], [13.82, 4.9, 6.45], [9.54, 5.69, 2.68], [4.06, 6.66, 10.16], [3.02, 6.43, 3.71], [8.09, 9.12, 4.19], [5.71, 9.42, 12.98], [8.0, 12.87, 0.85], [5.91, 11.85, 10.83], [4.13, 5.16, 6.64], [4.92, 1.18, 0.91], [7.18, 13.93, 13.41], [1.0, 13.01, 2.41], [9.7, 9.56, 1.0], [14.24, 13.53, 8.43], [4.83, 1.7, 6.68], [2.85, 8.62, 0.72], [5.0, 3.5, 3.21], [12.63, 13.25, 1.72], [12.01, 0.3, 11.66], [9.64, 3.35, 11.51], [11.17, 1.78, 0.36], [2.19, 12.95, 6.16], [6.87, 4.1, 9.34], [1.03, 1.85, 4.88], [1.19, 10.11, 0.12], [10.03, 6.12, 8.82], [9.78, 12.54, 3.86], [12.22, 10.11, 3.88], [7.98, 3.86, 0.39], [6.35, 7.31, 1.49], [2.75, 12.18, 9.72], [8.26, 2.19, 2.04], [11.74, 7.84, 11.15], [11.25, 5.7, 14.2], [13.76, 11.14, 8.22], [13.46, 2.35, 0.02], [0.32, 6.48, 13.28], [10.63, 6.54, 4.65], [2.1, 2.81, 13.61], [11.07, 2.76, 4.79], [6.54, 0.17, 3.82], [8.44, 0.69, 6.72], [8.38, 9.26, 10.72], [12.36, 9.41, 12.79], [7.7, 6.01, 12.37], [1.79, 7.55, 7.21]]}}, "density": {"method": "The volume that VASP's r²SCAN+rVV10 gave after the learned potential's quench.", "known_error": "It was about 4% under the measured density in 32 chalcogenide glasses and films.", "g_per_cm3": 4.01}, "thermal_conductivity": {"method": "Calculated by the harmonic theory of Allen and Feldman, in r²SCAN+rVV10 without spin, by our plane-wave PAW DFT code. That relaxed the cell's atoms again at its volume, to 0.003 eV/Å, and found its force constants by perturbation theory, at 300 eV and Γ. They were interpolated to 4×4×4 wavevectors, with the long-ranged forces of the Born charges. A mode's diffusivity sums its couplings to the others by the heat flux, and we gave that sum's delta function a Gaussian's standard deviation of 0.41 meV, which is four spacings of the lower half of the modes. The modes have Bose–Einstein statistics, and the structure is frozen at every temperature. Anharmonicity, the long free paths of sound waves, any electrons' heat and a film's interfaces are left out.", "known_error": "It usually reads low, and it failed its check on changes. For about 35 chalcogenide glasses and films at room temperature, it gave a median of about 0.75 of the measured value, and 0.6 to 1.15 for eight in ten. Most bulk selenides read about 0.7, as did Ge₂Sb₂Te₅, the best-measured film, while one laboratory's films and two Te-rich glasses mostly read high. It followed the changes among bulk Ge–Ga–Se glasses, but among like tellurides it did worse than assuming none. Other temperatures are unchecked, and many such glasses soften or crystallise below 600 K.", "at_300_k_w_per_m_k": 0.146, "along_x_y_and_z_at_300_k_w_per_m_k": [0.142, 0.14, 0.155], "by_temperature_w_per_m_k": {"100 K": 0.13, "150 K": 0.138, "200 K": 0.142, "250 K": 0.144, "300 K": 0.146, "400 K": 0.147, "500 K": 0.147, "600 K": 0.148}}, "dielectric_response": {"method": "Perturbation theory in r²SCAN+rVV10 by our DFT code, on one shifted k-point, with the ions' part from the harmonic modes at Γ. One soft mode can dominate that part in a cell.", "known_error": "These weren't checked against measurements, and defect levels in a quenched cell's gap can inflate them. In 99 chalcogenide cells the electronic constant was a median 6% above that of a method in VASP, and the static one 9%.", "electronic_dielectric_constant": 6.67, "static_dielectric_constant": 10.1, "mean_born_charges_e": {"Ge": 2.36, "P": 1.38, "Se": -0.87}}, "run_times": ["r²SCAN+rVV10 relaxation, perturbation theory with a field and Allen–Feldman sums in our DFT code (100 atoms): 970 s on 16 vCPUs (AMD EPYC)."]}